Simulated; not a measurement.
{"material": "amorphous As₂₅Ge₂₄Te₅₁", "nominal_atomic_percent": {"As": 25.0, "Ge": 24.0, "Te": 51.0}, "how_its_cells_were_made": "A learned potential (a NEP) cooled 6 melts of about 100 atoms (starting temperature 1200 K) at 0.7 K/ps, under 0.3 GPa, and another, PET-MAD, annealed them. VASP, in r²SCAN+rVV10 without spin, then relaxed each glass's atoms and volume at 0 K. The melts were cooled under a load, which was chosen to bring six trial glasses near their measured densities. So fast a quench leaves more disorder than a real glass has, and the composition may really crystallise or unmix.", "cell": "Number 6 of 6. One cell's values scatter about the glass's.", "atoms_in_the_cell": {"As": 26, "Ge": 25, "Te": 53}, "structure": {"method": "A learned potential's quench, last relaxed in r²SCAN+rVV10 by our DFT code.", "cubic_cell_side_angstrom": 14.929, "positions_angstrom": {"As": [[7.32, 9.03, 5.23], [7.42, 9.86, 11.53], [10.43, 12.24, 12.41], [11.96, 10.51, 11.49], [7.43, 3.51, 7.42], [8.83, 11.68, 10.55], [7.42, 8.05, 1.61], [8.76, 4.21, 1.74], [7.1, 1.43, 1.65], [13.39, 0.52, 6.34], [10.3, 9.85, 3.31], [6.62, 13.23, 4.17], [10.48, 4.55, 11.18], [1.91, 0.58, 14.39], [10.45, 10.07, 9.54], [4.23, 8.88, 12.02], [12.57, 9.28, 2.48], [2.62, 7.15, 11.17], [4.23, 13.47, 10.36], [0.66, 8.68, 10.87], [8.07, 0.28, 3.6], [3.26, 2.31, 0.69], [7.24, 14.38, 0.16], [4.87, 2.49, 13.74], [3.39, 8.6, 2.95], [9.65, 2.72, 8.13]], "Ge": [[5.43, 6.89, 12.84], [14.42, 6.08, 7.91], [14.37, 7.32, 5.13], [3.29, 7.58, 8.82], [10.57, 10.43, 5.73], [5.54, 0.13, 13.47], [9.46, 11.58, 1.74], [6.52, 5.34, 8.88], [10.66, 0.73, 0.67], [2.98, 8.58, 14.11], [14.43, 6.91, 0.56], [8.58, 7.35, 6.53], [4.76, 1.29, 2.41], [11.49, 11.51, 7.75], [13.35, 13.31, 1.95], [4.99, 8.61, 6.1], [13.93, 3.83, 4.4], [2.91, 0.69, 9.89], [4.15, 1.49, 6.41], [13.21, 12.33, 10.45], [9.81, 14.01, 2.32], [14.06, 4.7, 12.04], [0.38, 0.46, 4.67], [7.41, 6.96, 14.28], [9.28, 10.93, 14.21]], "Te": [[2.25, 14.64, 6.41], [8.84, 2.44, 10.6], [14.04, 11.6, 8.11], [3.52, 10.33, 1.02], [3.48, 13.51, 13.89], [0.32, 2.27, 2.82], [0.8, 4.66, 10.03], [11.77, 13.7, 3.98], [9.57, 6.72, 2.36], [9.07, 0.55, 13.54], [0.77, 13.31, 3.03], [8.2, 11.01, 6.7], [3.68, 10.51, 4.69], [4.56, 3.05, 4.37], [5.53, 4.76, 11.23], [5.58, 6.99, 3.19], [11.74, 14.56, 10.21], [11.96, 2.47, 5.42], [1.97, 11.03, 10.56], [6.37, 0.22, 7.05], [0.45, 8.9, 13.58], [6.69, 11.12, 13.76], [1.07, 8.28, 7.69], [4.28, 13.8, 3.14], [12.97, 5.9, 3.18], [0.96, 4.39, 6.14], [0.33, 4.64, 14.32], [8.12, 5.01, 5.41], [11.26, 4.74, 8.65], [0.27, 0.39, 10.07], [9.25, 8.47, 12.94], [6.4, 14.77, 11.02], [4.98, 12.9, 7.89], [8.15, 4.48, 14.12], [12.24, 2.84, 12.1], [10.29, 13.84, 7.93], [12.88, 11.12, 0.62], [4.49, 5.78, 7.21], [11.94, 6.95, 14.36], [6.95, 11.32, 2.33], [3.67, 2.98, 8.53], [2.65, 2.13, 12.29], [11.16, 3.15, 1.47], [1.83, 6.32, 4.24], [4.87, 9.62, 8.61], [14.32, 2.2, 8.16], [14.3, 9.87, 4.3], [11.12, 7.95, 6.38], [12.63, 6.86, 11.67], [3.81, 6.16, 14.76], [8.14, 7.29, 9.12], [13.05, 0.03, 14.85], [0.3, 12.59, 12.13]]}}, "density": {"method": "The volume that VASP's r²SCAN+rVV10 gave after the learned potential's quench.", "known_error": "It was about 4% under the measured density in 32 chalcogenide glasses and films.", "g_per_cm3": 5.25}, "thermal_conductivity": {"method": "Calculated by the harmonic theory of Allen and Feldman, in r²SCAN+rVV10 without spin, by our plane-wave PAW DFT code. That relaxed the cell's atoms again at its volume, to 0.003 eV/Å, and found its force constants by perturbation theory, at 300 eV and Γ. They were interpolated to 4×4×4 wavevectors, with the long-ranged forces of the Born charges. A mode's diffusivity sums its couplings to the others by the heat flux, and we gave that sum's delta function a Gaussian's standard deviation of 0.32 meV, which is four spacings of the lower half of the modes. The modes have Bose–Einstein statistics, and the structure is frozen at every temperature. Anharmonicity, the long free paths of sound waves, any electrons' heat and a film's interfaces are left out.", "known_error": "It usually reads low, and it failed its check on changes. For about 35 chalcogenide glasses and films at room temperature, it gave a median of about 0.75 of the measured value, and 0.6 to 1.15 for eight in ten. Most bulk selenides read about 0.7, as did Ge₂Sb₂Te₅, the best-measured film, while one laboratory's films and two Te-rich glasses mostly read high. It followed the changes among bulk Ge–Ga–Se glasses, but among like tellurides it did worse than assuming none. Other temperatures are unchecked, and many such glasses soften or crystallise below 600 K.", "at_300_k_w_per_m_k": 0.134, "along_x_y_and_z_at_300_k_w_per_m_k": [0.128, 0.12, 0.154], "by_temperature_w_per_m_k": {"100 K": 0.125, "150 K": 0.13, "200 K": 0.133, "250 K": 0.134, "300 K": 0.134, "400 K": 0.135, "500 K": 0.135, "600 K": 0.135}}, "dielectric_response": {"method": "Perturbation theory in r²SCAN+rVV10 by our DFT code, on one shifted k-point, with the ions' part from the harmonic modes at Γ. One soft mode can dominate that part in a cell.", "known_error": "These weren't checked against measurements, and defect levels in a quenched cell's gap can inflate them. In 99 chalcogenide cells the electronic constant was a median 6% above that of a method in VASP, and the static one 9%. In this cell, the program warned that the k-points may be too few for this response.", "electronic_dielectric_constant": 16.6, "static_dielectric_constant": 31.8, "mean_born_charges_e": {"As": 0.35, "Ge": 1.83, "Te": -1.03}}, "run_times": ["r²SCAN+rVV10 relaxation, perturbation theory with a field and Allen–Feldman sums in our DFT code (104 atoms): 3,234 s on 16 vCPUs (AMD EPYC)."]}